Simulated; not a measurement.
{"formula": "MgAg9Zn2", "space_group": "P4/mmm", "property": "Bader charges", "method": {"name": "r²SCAN, with Bader's analysis of the density", "program": "our DFT code", "known_error": "In our tests on over 100 crystals, our DFT code's and VASP's mean charges of an element differed by 0.01 e in the median, and by about 0.3 e at most, in perchlorates, where our DFT code's match a calculation with all the electrons."}, "notes": ["Sites are numbered by element in the order of the structure's list, and are given only where an element's atoms differ by 0.05 e or more.", "A Bader charge is not an oxidation state: in a salt it's usually smaller, and in an alloy it also counts how the atoms share the space.", "Our own script averages the atoms' charges, and gives any maximum of the density on a bond between two like atoms of a non-metal or metalloid to those atoms.", "Electrons between the atoms, as in an electride, count as an atom's unless the density has a maximum there."], "values": {"mean_charges_e": {"Mg": 1.57, "Ag": -0.24, "Zn": 0.32}, "charges_of_unlike_sites_e": {"Ag1": -0.55, "Ag2": -0.11, "Ag3": -0.11, "Ag4": -0.31}, "mean_basin_volumes_Å3": {"Mg": 6.1, "Ag": 18.7, "Zn": 13.9}}, "structure": {"cell": {"a": 4.071, "c": 12.177}, "sites": [["Mg", "1a", 0, 0, 0], ["Ag", "1c", 0.5, 0.5, 0], ["Ag", "2e", 0, 0.5, 0.5], ["Ag", "2h", 0.5, 0.5, 0.3363], ["Ag", "4i", 0, 0.5, 0.1717], ["Zn", "2g", 0, 0, 0.3359]], "relaxed_in": "r²SCAN", "starting_structure": "a calculated one from the Alexandria database"}, "ground_state": {"method": "r²SCAN", "program": "our DFT code", "energy_above_hull_meV_per_atom": 12, "magnetic_order": "none"}, "run_times": {"this_property": ["Our DFT code, r²SCAN single point with Bader charges (12 atoms, 432 k-points): 43 s on 4 vCPUs (Intel Xeon)."]}}